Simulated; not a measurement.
{"formula": "MgIn8Sn2", "space_group": "C2/m", "property": "optical response and colour of a metal", "method": {"name": "r²SCAN", "program": "dft", "known_error": "In our tests on 21 metals, its reflectance near 633 nm missed the measured one by 4 percentage points in the median, but by 19 to 28 in copper, TiN and AuAl₂, and in an earlier test by 38 in VN."}, "notes": ["The spectrum is that of independent particles, without local fields or spin–orbit coupling. The free electrons' damping isn't calculated, but taken as 0.1 eV. The transitions between bands are smeared by 0.1 eV, and their lifetimes, which would smooth peaks and dips, are left out.", "A reflectance is a flat surface's at normal incidence, and the colour is that of its mirror reflection in daylight. They and ε are means over polarisations. The film is free-standing and has that mean ε, and the sunlight is AM1.5G. The sphere is far smaller than the wavelength, and a value for a range is a mean over photon energy.", "The lowest plasmon is taken as the first energy at which ε₁ rises through zero with an ε₂ under 2, or under 5 if that zero is sharp. The strongest peak of energy loss can lie far higher. Over 8 eV ε₁ often grazes zero, so the plasmon can be many eV wide, and another zero could have counted. Its energy hasn't been tested against measurement.", "The remaining notes are on the crystal's structure and ground state.", "r²SCAN puts grey tin, the reference for Sn, about 0.1 eV per atom too far below white tin, the metal (against the real difference in Mehl et al., arXiv:2010.07168). So a metal's formation energy can be about 0.1 eV too high for each Sn atom, as our fit to measured intermetallics also finds, with a wide scatter. That changes its energy above the hull only where elemental Sn is a competing phase."], "values": {"unscreened_plasma_energy_of_free_electrons_eV": 4.8, "least_unscreened_plasma_energy_over_polarisations_eV": 3.9, "polarisation_of_plasmon_and_onset": "in the direction in which the crystal conducts best", "lowest_plasmon_eV": 11.38, "interband_onset_eV": null, "reflectance_percent": {"450 nm": 77, "550 nm": 78, "633 nm": 78, "650 nm": 78}, "permittivity_at_633_nm": {"ε1": -27, "ε2": 27}, "interband_ε2": {"0.5 eV": 145, "0.75 eV": 90, "1 eV": 71, "1.25 eV": 60, "1.5 eV": 45, "2 eV": 26, "3 eV": 9.6, "5 eV": 2.2}, "plasmonic_quality_−ε1/ε2_at_633_nm": 0.98, "colour_CIELAB": {"L*": 91, "a*": 0, "b*": 0, "C*": 0}, "sunlight_absorbed_by_an_opaque_piece_percent": 22, "daylight_through_a_10_nm_film_percent": 15, "width_of_hyperbolic_range_eV": 0.0, "absorption_of_a_small_sphere_in_water_um2_per_um3": {"400 to 700 nm": 8.2, "700 to 1350 nm": 2.2}, "mean_interband_ε2_from_800_to_2500_nm": 76}, "structure": {"cell": {"a": 12.187, "b": 9.403, "c": 5.486, "beta": 94.75}, "sites": [["Mg", "2a", 0, 0, 0], ["In", "4i", 0.2515, 0, 0.0946], ["In", "4i", 0.3923, 0, 0.6498], ["In", "8j", 0.0835, 0.2759, 0.8039], ["Sn", "4i", 0.131, 0, 0.5485]], "relaxed_in": "r²SCAN", "starting_structure": "a calculated one from the Alexandria database"}, "ground_state": {"method": "r²SCAN", "program": "dft", "energy_above_hull_meV_per_atom": 96, "magnetic_order": "none"}, "notes_on_the_results": {"notes": ["The free electrons' plasma energy is 4.80 eV (5.5 along c, 4.9 perpendicular to the bc plane and 3.9 along b). The plasmon is given for light polarised in the direction in which the crystal conducts best. With the transitions between bands, the lowest plasmon lies at 11.38 eV, where that polarisation's ε₁ rises through zero and ε₂, with the free electrons' part, is 0.13.", "For light polarised in the direction in which the crystal conducts best, the ε₂ of the transitions between bands is already over 1 at 0.3 eV, the lowest energy that is looked at, so no onset is given. A clear window, in which it stays under 1 just above the plasmon, is looked for only where the plasmon lies under 5 eV.", "At 633 nm, depending on the polarisation, the reflectance runs from 73 to 82%, a contrast of 9 points.", "The absorption of a small sphere of it in water has no strong, clear peak between 0.5 and 5 eV, but rises to 129 μm² per μm³ by 5 eV. The sphere's plasmon needs ε₁ near −3.5 and a small ε₂."]}, "run_times": {"this_property": ["r²SCAN single point with independent-particle optics (11 atoms, 192 k-points, 48-point k-mesh for the optics, 159 bands, k·p interpolation between the k-points): 47 s on 16 vCPUs (Intel Xeon)."]}}